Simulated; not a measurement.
{"formula": "Na4Ag2BiAs", "space_group": "Amm2", "property": "band gap", "method": {"name": "HSE06, without phonons or spin–orbit coupling, but for the values that name the coupling", "program": "dft", "known_error": "In our tests on 56 compounds of Tl, Pb or Bi, HSE06 without spin–orbit coupling missed the measured gap by 0.5 eV on average, and was usually too wide."}, "notes": ["HSE06's band edges were sought on its k-mesh, at points where the ground state's bands lie at or near their edges, and where its own levels pointed to a narrower gap. So a place that symmetry doesn't fix is usually taken from those bands, and is only rough.", "The change that spin–orbit coupling makes to the gap is from HSE06 made self-consistent with it.", "In our tests on 16 gaps under 4 eV, HSE06 with the coupling was 0.2 eV narrower than measured on average, and it can be 1 eV narrower in an ionic crystal.", "Coordinates of k are in the reciprocal axes of the conventional cell."], "values": {"band_gap_eV": 1.03, "gap_type": "indirect", "valence_top_at": "zone-boundary point k = (0, 1, 0)", "conduction_bottom_at": "near k = (0, 0.09, 0)", "least_direct_gap_eV": 1.09, "least_direct_gap_at": "zone-boundary point k = (0, 1, 0)", "band_gap_with_spin_orbit_eV": 0.83, "least_direct_gap_with_spin_orbit_eV": 0.9}, "structure": {"cell": {"a": 5.679, "b": 9.107, "c": 7.757}, "sites": [["Na", "4d", 0, 0.1721, 0], ["Na", "4e", 0.5, 0.1844, 0.2951], ["Ag", "4c", 0.2512, 0, 0.6744], ["Bi", "2a", 0, 0, 0.3662], ["As", "2b", 0.5, 0, 0.9481]], "relaxed_in": "r²SCAN", "starting_structure": "a calculated one from the Open Quantum Materials Database"}, "ground_state": {"method": "r²SCAN", "program": "dft", "energy_above_hull_meV_per_atom": 10, "band_gap_eV": 0.88, "band_gap_with_spin_orbit_eV": 0.7, "magnetic_order": "none"}, "notes_on_the_results": {"notes": ["The coupling changes the ground state's gap by at most a third, and on average narrows its direct gaps by under a third of the least one, so the bands are taken not to be inverted by it."]}, "run_times": {"this_property": ["HSE06 single point with band energies, 2 runs (8 atoms, bands at 10 k-points): 18 s (54 k-points) and 51 s (105 k-points) on 16 vCPUs.", "HSE06+SOC single point with band energies (8 atoms, 54 k-points, bands at 2 k-points): 79 s on 16 vCPUs (AMD EPYC).", "Together these used 39 vCPU-minutes."]}}